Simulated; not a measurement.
{"formula": "CuSnP", "space_group": "P-6m2", "property": "optical response and colour of a metal", "method": {"name": "r²SCAN", "program": "dft", "known_error": "In our tests on 21 metals, its reflectance near 633 nm missed the measured one by 4 percentage points in the median, but by 19 to 28 in copper, TiN and AuAl₂, and in an earlier test by 38 in VN."}, "notes": ["The spectrum is that of independent particles, without local fields or spin–orbit coupling. The free electrons' damping isn't calculated, but taken as 0.1 eV. The transitions between bands are smeared by 0.1 eV, and their lifetimes, which would smooth peaks and dips, are left out.", "A reflectance is a flat surface's at normal incidence, and the colour is that of its mirror reflection in daylight. They and ε are means over polarisations. The film is free-standing and has that mean ε, and the sunlight is AM1.5G. The sphere is far smaller than the wavelength, and a value for a range is a mean over photon energy. The dip is the lowest clear local minimum from 390 to 750 nm, and its place is only rough.", "r²SCAN puts the filled d bands of Cu too high, so any transitions from them begin too low, in a true metal by some tenths of an eV.", "The lowest plasmon is taken as the first energy at which ε₁ rises through zero with an ε₂ under 2, or under 5 if that zero is sharp. The strongest peak of energy loss can lie far higher. Over 8 eV ε₁ often grazes zero, so the plasmon can be many eV wide, and another zero could have counted. Its energy hasn't been tested against measurement.", "The remaining notes are on the crystal's structure and ground state.", "r²SCAN puts grey tin, the reference for Sn, about 0.1 eV per atom too far below white tin, the metal (against the real difference in Mehl et al., arXiv:2010.07168). So a metal's formation energy can be about 0.1 eV too high for each Sn atom, as our fit to measured intermetallics also finds, with a wide scatter. That changes its energy above the hull only where elemental Sn is a competing phase."], "structure": {"cell": {"a": 3.939, "c": 4.226}, "sites": [["Cu", "1a", 0, 0, 0], ["Sn", "1d", "1/3", "2/3", 0.5], ["P", "1e", "2/3", "1/3", 0]], "relaxed_in": "r²SCAN", "starting_structure": "a calculated one from the Alexandria database"}, "values": {"unscreened_plasma_energy_of_free_electrons_eV": 5.34, "least_unscreened_plasma_energy_over_polarisations_eV": 4.45, "polarisation_of_plasmon_and_onset": "across c", "lowest_plasmon_eV": 16.29, "interband_onset_eV": null, "reflectance_percent": {"450 nm": 63, "550 nm": 65, "633 nm": 66, "650 nm": 66}, "permittivity_at_633_nm": {"ε1": 3.4, "ε2": 55}, "dip_in_reflectance": {"wavelength_nm": 480, "reflectance_percent": 62}, "interband_ε2": {"0.5 eV": 13, "0.75 eV": 6.9, "1 eV": 4.2, "1.25 eV": 4.4, "1.5 eV": 7.5, "2 eV": 52, "3 eV": 27, "5 eV": 7.8}, "colour_CIELAB": {"L*": 85, "a*": 1, "b*": 2, "C*": 2}, "sunlight_absorbed_by_an_opaque_piece_percent": 40, "daylight_through_a_10_nm_film_percent": 10, "width_of_hyperbolic_range_eV": 0.26, "absorption_of_a_small_sphere_in_water_um2_per_um3": {"400 to 700 nm": 7.6, "700 to 1350 nm": 4.1}, "mean_interband_ε2_from_800_to_2500_nm": 6.4}, "ground_state": {"method": "r²SCAN", "program": "dft", "energy_above_hull_meV_per_atom": 181, "magnetic_order": "none"}, "notes_on_the_results": {"notes": ["The free electrons' plasma energy is 5.34 eV (5.7 across c and 4.4 along c). The plasmon is given for light polarised across c, where the crystal conducts best. That polarisation's ε₁ first rises through zero at 1.16 eV, but with an ε₂ of 5.5 that is too damped to count as a plasmon. The lowest zero that is sharp, or has little loss, is the plasmon at 16.29 eV.", "Up to 8 eV, the mean ε₂ of the transitions between bands has a local peak of 60 at 1.9 eV. For light polarised across c, the ε₂ of the transitions between bands is already over 1 at 0.3 eV, the lowest energy that is looked at, so no onset is given. A clear window, in which it stays under 1 just above the plasmon, is looked for only where the plasmon lies under 5 eV.", "At 633 nm, by axis, ε is 15 + 42i across c and −20 + 80i along c. Depending on the polarisation, it reflects 62% across c and 76% along c, a contrast of 15 points by the unrounded values.", "Between 0.5 and 5 eV, a small sphere of it in water absorbs with its most prominent peak at 1.11 eV, where its cross-section for each volume is 14 μm² per μm³ and ε is −3.0 + 5.7i for the polarisation that absorbs most. By 5 eV that cross-section has risen further, to 67. The sphere's plasmon needs ε₁ near −3.5 and a small ε₂.", "From 0.80 eV to 1.06 eV the crystal is hyperbolic: ε₁ is negative for one polarisation and positive for another, and in both larger in size than ε₂. The loss matters least at 0.88 eV, where ε is −24 + 9.8i across c and 15 + 5.6i along c. Its lower end is set by the positive ε₁, and just beyond it ε is 6.3 + 6.3i along c. Its upper end is set by the negative ε₁, and just beyond it ε is −5.9 + 6.0i across c."]}, "run_times": {"this_property": ["r²SCAN single point with independent-particle optics (3 atoms, 1,210 k-points, 38 bands, k·p interpolation between the k-points): 29 s on 4 vCPUs (AMD EPYC)."]}}